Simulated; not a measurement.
{"formula": "KGa3", "space_group": "I-4m2", "property": "spin–orbit splittings at the band edges", "method": {"name": "r²SCAN with spin–orbit coupling", "program": "dft", "known_error": "In our tests on 11 semiconductors with no atom heavier than tellurium, r²SCAN's split-off energies were typically 5% under the measured ones (in Carrier and Wei, arXiv:cond-mat/0403409), while its gaps are usually too narrow, and its spin splittings have had only one test against measurement (Sakano et al., arXiv:1205.3005)."}, "notes": ["The bands, and so the gap, were made self-consistent with spin–orbit coupling, with no atom moved.", "Coordinates of k are in the reciprocal axes of the conventional cell."], "caution": "The crystal's structure or ground state is in some doubt; see the notes after the results.", "values": {"r²SCAN_gap_without_the_coupling_eV": 0.42, "r²SCAN_gap_with_the_coupling_eV": 0.41, "valence_top_at": "near k = (0.39, 0.39, 0.05)", "conduction_bottom_at": "near k = (0.5, 0.35, 0.5)", "valence_spin_splitting_meV": 1, "conduction_spin_splitting_meV": 28}, "structure": {"cell": {"a": 6.232, "c": 14.716}, "sites": [["K", "2a", 0, 0, 0], ["K", "4f", 0, 0.5, 0.1264], ["Ga", "2b", 0, 0, 0.5], ["Ga", "8i", 0.2058, 0, 0.2219], ["Ga", "8i", 0.3061, 0, 0.3923]], "relaxed_in": "r²SCAN", "starting_structure": "a measured one from the Crystallography Open Database"}, "ground_state": {"method": "r²SCAN", "program": "dft", "energy_above_hull_meV_per_atom": 0, "magnetic_order": "none"}, "notes_on_the_results": {"notes": ["Without the coupling, neither edge is a threefold level that lies clear of the other bands, so no split-off energy is given.", "Spins at the valence edge: the band's two branches lie within 1 meV of each other. The edge lies 0.160 Å⁻¹ from the zone-boundary point k = (0.5, 0.5, 0), where time reversal makes them meet, and 649 meV higher than the band there. That is more than the splitting, so the edge has been moved by something else, and no linear coefficient describes it. Close to that point the band's branches part by 2αk, with α of 0.53 eV Å along [1 −1 0], 0.47 along [1 1 0], and 0.33 at right angles to both, which doesn't count as the edge's.", "Spins at the conduction edge: the band's two branches lie 28 meV apart. The edge is a valley away from the k-points at which time reversal makes them meet, so it has no linear coefficient. Of such points the band comes nearest to the edge at the zone-boundary point k = (0.5, 0.5, 0), 16 meV higher, near which its branches part by 2αk, with α of 0.20 eV Å along [0 0 1] and next to nothing across it.", "The remaining notes are on the crystal's structure and ground state.", "In r²SCAN, a gap as narrow as this crystal's is often half the real one, or less."]}, "run_times": {"this_property": ["r²SCAN+SOC single point with band energies (12 atoms, 75 k-points, with a search for the band edges over many further k-points): 38 s on 16 vCPUs (AMD EPYC)."]}}